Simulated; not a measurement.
{"formula": "CaMnF5", "space_group": "C2/c", "property": "relaxed structure and formation energy", "method": {"name": "r²SCAN+U (U = 1.7 eV on Mn)", "program": "dft", "known_error": "On oxides and halides with a U in our tests, it missed measured formation enthalpies by 0.03 eV per atom and volumes by 1% on average. Its competing phases and elements may have used one too. Put on one zero, their energies agreed within 0.13 meV per atom in nine of ten, but about one magnetic run in fifty ended in another state."}, "notes": ["A learned potential took the relaxation's first steps, and DFT finished it. No distortion of lower symmetry was looked for, except any that an order of spins or orbitals brings, so the crystal may be unstable against one.", "The hull is built from a list of measured and predicted phases of these elements, in the same method. Most of those were relaxed by a learned potential and then loosely by DFT, which in a few left the potential's cell as it was.", "The energies of the metals with a U, and of O₂, F₂ and Cl₂, each have a shift that is fitted to measured formation enthalpies.", "In our tests on fluorides of Cr and Co, the method favoured the metal's higher valence by about 0.2 eV per metal atom, which bears on the energy above the hull.", "A label such as F1 counts that element's sites, in the structure's order.", "The formation energy is relative to fcc Ca, Mn's fitted energy and F₂'s fitted energy.", "Its gap is called direct or indirect in the zone of the magnetic cell, which is twice as large as the crystal's primitive cell and folds its bands.", "In our tests on five chlorides and bromides, the gap in r²SCAN with a U was up to 1.5 eV too narrow. We have tested no fluoride, whose gap may be several eV too narrow.", "r²SCAN+U can choose the wrong magnetic order, or give one to a crystal that really has none."], "caution": "Some of these results are doubtful; see the notes after them.", "structure": {"cell": {"a": 9.008, "b": 6.377, "c": 7.876, "beta": 116.19}, "sites": [["Ca", "4e", 0, 0.4552, 0.25], ["Mn", "4a", 0, 0, 0], ["F", "4e", 0, 0.0946, 0.25], ["F", "8f", 0.0103, 0.2971, 0.9681], ["F", "8f", 0.2253, 0.0161, 0.6167]], "relaxed_in": "r²SCAN+U (U = 1.7 eV on Mn)", "before_relaxation": {"source": "a measured one from the Crystallography Open Database", "space_group": "P2/c", "cell": {"a": 8.907, "b": 6.369, "c": 7.83, "beta": 115.82}, "sites": [["Ca", "2e", 0, 0.4553, 0.25], ["Ca", "2f", 0.5, 0.0431, 0.25], ["Mn", "2a", 0, 0, 0], ["Mn", "2b", 0.5, 0.5, 0], ["F", "2e", 0, 0.0889, 0.25], ["F", "2f", 0.5, 0.4007, 0.25], ["F", "4g", 0.0035, 0.2867, 0.5389], ["F", "4g", 0.2268, 0.0138, 0.1141], ["F", "4g", 0.2775, 0.4809, 0.3967], ["F", "4g", 0.4867, 0.1974, 0.9539]]}}, "values": {"formation_energy_eV_per_atom": -3.413, "energy_above_hull_meV_per_atom": 0, "band_gap_eV": 2.05, "gap_is_direct": false, "least_direct_gap_eV": 2.19, "density_g_per_cm3": 3.11, "volume_Å3_per_atom": 14.5, "magnetic_order": "antiferromagnetic", "kind_of_order_is_decided_in_this_method": true, "net_moment_μB_per_formula_unit": 0.0, "dimensions_of_bonding": 3, "is_polar": false, "nearest_neighbours_Å": {"Mn–F": 1.82, "Ca–F": 2.23}, "neighbours": {"Ca": "7 F (2 at 2.23, 3 at 2.30 and 2 at 2.48 Å) [distorted CaF₇ pentagonal bipyramid]", "Mn": "6 F (2 at 1.82, 2 at 1.92 and 2 at 2.06 Å) [MnF₆ octahedron, uneven bonds, angles 82 to 98°]", "F1": "2 Mn at 2.06 Å (146° apart) and 1 Ca at 2.30 Å", "F2": "1 Mn at 1.92 Å and 2 Ca at 2.30 and 2.48 Å", "F3": "1 Mn at 1.82 Å and 1 Ca at 2.23 Å"}, "shortest_distances_of_other_pairs_Å": {"Ca–Mn": 3.51, "Mn–Mn": 3.94, "Ca–Ca": 3.98}, "lowest_mixture_of_other_formulas": [{"formula": "MnF3", "space_group": "C2/c", "share_of_atoms": 0.571, "formation_energy_eV_per_atom": -2.774, "structure_is_from": "the Materials Project"}, {"formula": "CaF2", "space_group": "Fm-3m", "share_of_atoms": 0.429, "formation_energy_eV_per_atom": -4.259, "structure_is_from": "the Materials Project"}], "energy_above_that_mixture_meV_per_atom": -3}, "measured": ["Measured at 293 K, in space group P2/c: a = 8.907 Å, b = 6.369 Å, c = 7.830 Å and β = 115.82° (Revue de Chimie Minerale 23, 520, 1986; COD 1518174). The relaxed volume is 1.5% larger. The relaxed crystal is more symmetric than the measured one: its cell's shape differs by strains of up to 0.4%, and its atoms are displaced by up to 0.09 Å. The measured crystal has twice as many atoms in its primitive cell.", "Measured on CaMnF5 (P2/c): volume 14.28 Å³/atom (293 K, diffraction)."], "notes_on_the_results": {"notes": ["The crystal's relaxation began in space group P2/c with 28 atoms in the primitive cell, and ended within 0.03 Å of the higher symmetry of space group C2/c.", "Through its 7 F, Ca shares edges with 2 Ca and 2 Mn, and corners with 4 Mn. Through its 6 F, Mn shares edges with 2 Ca, and corners with 4 Ca and 2 Mn (Mn–F–Mn 146°).", "Another structure of this formula, one from the Materials Project in space group P2_1/c, lies 2 meV per atom above the crystal, which counts as a tie, and has nearly the same volume.", "The relaxed crystal is itself among the listed phases, one from the Materials Project, and the Materials Project or the COD lists a sample in its space group.", "Occupations of the d shells' natural orbitals, out of 1 for each spin, with U = 1.7 eV on Mn: Mn, majority 1.00, 0.99 × 3, 0.34 and minority 0.21, 0.13, 0.08, 0.07, 0.05.", "The electrons with a U may settle in several states, and this is the lowest that a search found in this cell."]}, "run_times": {"relaxation_and_ground_state": ["The learned potential PET-OMat, first guess at the structure, which DFT may not use (28 atoms): 12 s on 4 vCPUs (AMD EPYC).", "r²SCAN+U single point, 20 runs (spin-polarised): from 7 s (28 atoms, 16 k-points, light settings) to 33 s (28 atoms, 100 k-points) on 16 vCPUs (AMD EPYC), summing to 6.5 min.", "r²SCAN+U single point, 5 runs (28 atoms, spin-polarised, light settings): from 11 s (18 k-points) to 20 s (16 k-points) on 4 vCPUs (AMD EPYC), summing to 77 s.", "r²SCAN+U search for the lowest filling of the orbitals, 2 runs (28 atoms, 9 k-points, spin-polarised, light settings): 13 to 42 s each on 4 vCPUs (AMD EPYC).", "r²SCAN+U relaxation, 2 runs (28 atoms, spin-polarised): 31 s (24 k-points, 8 steps) and 41 s (48 k-points, 9 steps) on 16 vCPUs (AMD EPYC).", "r²SCAN+U single point with band energies, 3 runs (28 atoms, 100 k-points, spin-polarised): from 26 s (bands at 34 k-points) to 37 s (bands at 65 k-points) on 16 vCPUs (AMD EPYC), summing to 97 s.", "Together these used 2.6 vCPU-hours."]}}